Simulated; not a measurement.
{"formula": "CuInZrSe3", "space_group": "Cmcm", "property": "point defect", "of": {"defect": "In on Cu's site"}, "method": {"name": "HSE06 supercell at one k-point, with the atoms held where r²SCAN left them after a search in PBEsol, and corrected for its size", "program": "VASP 6.6.1, with our DFT code for the band gap and the permittivities, and pydefect 0.10.1 for the correction"}, "notes": ["Only the nearest neighbours are listed, so longer bonds may be left out.", "A shallow level's depth isn't the hybrid's own, since the model takes its mass and permittivity from the study in r²SCAN.", "The remaining notes are on the crystal's structure and ground state.", "r²SCAN puts Cu's and Ag's filled d levels too high, so such a compound's gap is typically 0.6 to 1.1 eV too narrow, and can close."], "caution": "Some of these results are doubtful; see the notes after them.", "values": {"host_band_gap_eV": 0.79, "stable_charges": [2, 1, 0], "further_charges_may_be_stable": true, "transition_levels": [{"charges": "+2/+1", "above_valence_band_eV": 0.79, "below_conduction_band_eV": 0.0, "kind": "shallow donor"}, {"charges": "+1/0", "above_valence_band_eV": 0.79, "below_conduction_band_eV": 0.0, "kind": "shallow donor"}]}, "structure": {"cell": {"a": 3.845, "b": 14.425, "c": 10.137}, "sites": [["Cu", "4c", 0, 0.4647, 0.25], ["In", "4c", 0, 0.749, 0.25], ["Zr", "4a", 0, 0, 0], ["Se", "4c", 0, 0.0691, 0.25], ["Se", "8f", 0, 0.3716, 0.0532]], "relaxed_in": "r²SCAN", "starting_structure": "a calculated one from the Alexandria database"}, "ground_state": {"method": "r²SCAN", "program": "our DFT code", "energy_above_hull_meV_per_atom": 51, "magnetic_order": "none"}, "notes_on_the_results": {"notes": ["Charges from +2 to 0 were calculated, in a supercell of 60 atoms whose images lie 10.1 Å apart. There, at one mean-value k-point, away from Γ, VASP relaxed ten defect structures with PBEsol, and then, with r²SCAN, the best at each charge that the defect held. A relaxation stops, often at its first step in the second functional, once it is predicted to gain under 4 meV more in the first or 8 meV in the second, and that gain is counted. One that runs out of steps may have up to 50 meV left. The size correction (after Kumagai and Oba) uses a static permittivity of 40 to 75 by axis, from our DFT code's perturbation theory with r²SCAN. That functional gives this crystal a direct gap of only 0.44 eV, so the permittivity is a rough one, from a coarse k-mesh that avoids the points of high symmetry.", "VASP then ran HSE06 on two of the defect's structures and on the perfect cell, with the atoms held. Those are the states that were stable in r²SCAN or might become so, and the hybrid hasn't tested any other charge. The valence-band top is the perfect cell's highest level, moved by r²SCAN's step from its k-point to the true top, and the gap of 0.8 eV is HSE06's by our DFT code.", "As the Fermi level rises through the gap, the defect's charge goes from +2 to +1, then 0. (+2/+1) is shallow: no deeper state of its electron was found, and a hydrogen-like model with a calculated band mass of 0.51 free-electron masses binds it by under 0.01 eV. (+1/0) is shallow: no deeper state of its electron was found, and a hydrogen-like model with a calculated band mass of 0.51 free-electron masses binds it by under 0.01 eV. No negative state was found to be stable in the gap.", "Counting from the valence-band top, the study from r²SCAN's energies, in the same gap, has (+2/+1) shallow, under 0.01 eV from the conduction-band bottom by a hydrogen-like model; (+1/0) shallow, under 0.01 eV from the conduction-band bottom by a hydrogen-like model.", "At a charge of +2, it has 4 Se at 2.53 to 2.59 Å, where Cu had 4 Se at 2.40 to 2.44 Å.", "In HSE06 some of the charge is in a band at a charge of +1, so that state is left out.", "No run was made at a negative charge, since the search stops where PBEsol shows no level of the defect's own for more electrons, so such a state isn't ruled out.", "These further numbers aren't settled. A state at a charge of +1 isn't counted, since some of the charge is in a band. If it is counted, then by HSE06's own states, at +2 and +1, (+2/+1) lies 0.08 eV below the conduction-band bottom. The energy of so spread an electron depends on the cell. At its one k-point, the perfect crystal's lowest empty level lies 0.08 eV above the conduction-band bottom, and the electron gains up to 0.09 eV by exchange with itself."], "on_the_method": {"known_error": "This sort of defect wasn't checked systematically, but donors' levels deeper than 0.1 eV were 0.3 eV from measured ones on average, and anion vacancies' 0.5 eV."}}, "run_times": {"this_property": ["Our DFT code, r²SCAN single point, 2 runs (12 atoms): 12 s (48 k-points) and 21 s (144 k-points) on 4 vCPUs (AMD EPYC).", "Our DFT code, HSE06 single point with band energies (12 atoms, 81 k-points, bands at 4 k-points): 4.2 min on 16 vCPUs (AMD EPYC).", "Our DFT code, HSE06 single point (12 atoms, 81 k-points): 1.8 min on 16 vCPUs (AMD EPYC).", "Our DFT code, r²SCAN single point with band energies (12 atoms, 80 k-points, bands at 4 k-points): 17 s on 4 vCPUs (AMD EPYC).", "Our DFT code, r²SCAN DFPT permittivity and Born charges with their ground state (12 atoms, 48 k-points): 4.4 min on 16 vCPUs (AMD EPYC).", "Our DFT code, r²SCAN DFPT Γ-point phonons with their ground state (12 atoms, 48 k-points): 22 min on 16 vCPUs (AMD EPYC).", "pydefect, finite-size charge corrections, 8 runs: 2 to 3 s each on 4 vCPUs (AMD EPYC), summing to 20 s.", "Its runs, timed or not, include those on the perfect crystal, and the semilocal search for the defect's structures."]}}